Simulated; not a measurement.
{"formula": "C14H12N2O10Pd", "space_group": "P-1", "property": "relaxed structure and formation energy", "method": {"name": "r²SCAN+rVV10", "program": "dft", "known_error": "On molecular and organic crystals with hydrogen in our tests, none with a Hubbard U, it put 14 formation energies 0.1 eV per atom below their measured enthalpies, and made volumes 5% too small, on average. Its competing phases and elements may have used any of our builds. Put on one zero, their energies agreed within 0.13 meV per atom in nine of ten, but about one magnetic run in fifty ended in another state."}, "notes": ["The hull is built from a list of measured and predicted phases of these elements, in the same method. Most of those were relaxed by a learned potential and then loosely by DFT, which in a few left the potential's cell as it was.", "In our tests the cohesive energies of 22 transition metals missed by 0.4 eV per atom on average, and a compound carries its elements' errors in proportion.", "The formation energy leaves out zero-point energy, which matters with so much hydrogen.", "The cohesive energy is relative to free atoms, and not to free molecules.", "An organic compound can lie far above the hull and still keep, since its bonds change only over high barriers.", "The groups are judged by their atoms' distances, and leave out bonds to metals.", "A label such as N1 counts that element's sites, in the structure's order.", "The formation energy is relative to N₂ molecules, H₂ molecules, fcc Pd (ferromagnetic in r²SCAN+rVV10, unlike the real metal; the moments lower that metal by about 10 meV per Pd atom), graphite and O₂ molecules.", "Our list of phases has no other structure of this formula, so none was compared.", "In a crystal of molecules, the gap in r²SCAN+rVV10 was typically 35 to 45% narrower than by G₀W₀ in our tests."], "values": {"formation_energy_eV_per_atom": -0.552, "energy_above_hull_meV_per_atom": 185, "cohesive_energy_eV_per_atom": 5.13, "band_gap_eV": 2.76, "gap_is_direct": true, "least_direct_gap_eV": 2.76, "density_g_per_cm3": 2.08, "volume_Å3_per_atom": 9.72, "magnetic_order": "none", "covalent_groups_of_non_metals_per_formula_unit": {"C7H4NO4": 2, "H2O": 2}, "dimensions_of_bonding": 0, "is_polar": false, "nearest_neighbours_Å": {"H–O": 0.98, "H–C": 1.08, "C–O": 1.22, "N–C": 1.34, "Pd–O": 1.99}, "neighbours": {"N1 and N2": "2 C at 1.34 to 1.35 Å (119 to 120° apart) and 1 Pd at 2.01 to 2.02 Å", "H1, H2, H3, H5, H7 and H12": "1 C at 1.08 Å", "H4 and H11": "1 O at 1.04 Å, facing 1 O at 1.46 to 1.49 Å (O–H···O 169 to 174°)", "H6 and H9": "1 O at 0.99 Å, facing 1 O at 1.71 Å (O–H···O 178°)", "H8 and H10": "1 O at 0.98 Å, facing 1 O at 1.81 to 1.84 Å (O–H···O 169 to 170°)", "Pd": "2 O at 1.99 and 2.00 Å and 2 N at 2.01 and 2.02 Å [PdO₂N₂ square, angles 81 to 100°]", "C1, C5, C6, C8, C10 and C14": "1 H at 1.08 Å and 2 C at 1.38 to 1.39 Å (C–C–C 119°)", "C2, C9, C12 and C13": "2 O at 1.22 to 1.30 Å (123 to 127° apart) and 1 C at 1.49 to 1.50 Å", "C3, C4, C7 and C11": "1 N at 1.34 to 1.35 Å and 2 C at 1.38 to 1.50 Å", "O1 and O5": "1 C at 1.29 Å and 1 Pd at 1.99 to 2.00 Å (C–O–Pd 114°)", "O2, O4, O9 and O10": "1 C at 1.22 to 1.23 Å", "O3 and O7": "1 H at 1.04 Å and 1 C at 1.30 Å", "O6 and O8": "2 H at 0.98 to 0.99 Å (105 to 106° apart)"}, "lowest_mixture_of_other_formulas": [{"formula": "NH4HCO3", "space_group": "Pccn", "share_of_atoms": 0.513, "formation_energy_eV_per_atom": -0.965, "structure_is_from": "the Materials Project"}, {"formula": "C", "share_of_atoms": 0.269}, {"formula": "CO2", "space_group": "Pa-3", "share_of_atoms": 0.115, "formation_energy_eV_per_atom": -1.384, "structure_is_from": "the Materials Project"}, {"formula": "H2O", "space_group": "R-3", "share_of_atoms": 0.077, "formation_energy_eV_per_atom": -1.067, "structure_is_from": "the Materials Project"}, {"formula": "Pd", "share_of_atoms": 0.026}], "energy_above_that_mixture_meV_per_atom": 185}, "structure": {"cell": {"a": 7.748, "b": 9.933, "c": 10.273, "alpha": 85.59, "beta": 88.25, "gamma": 74.06}, "sites": [["N", "2i", 0.0409, 0.4749, 0.1987], ["N", "2i", 0.1704, 0.11, 0.4191], ["H", "2i", 0.019, 0.8177, -0.0112], ["H", "2i", 0.0911, 0.0371, 0.736], ["H", "2i", 0.2341, 0.2037, 0.858], ["H", "2i", 0.2663, 0.9633, 0.0802], ["H", "2i", 0.2862, 0.605, 0.9741], ["H", "2i", 0.2942, 0.5653, 0.3645], ["H", "2i", 0.3417, 0.822, 0.6936], ["H", "2i", 0.3896, 0.9734, 0.8957], ["H", "2i", 0.4072, 0.8218, 0.9571], ["H", "2i", 0.3663, 0.4337, 0.4623], ["H", "2i", 0.4447, 0.5238, 0.6841], ["H", "2i", 0.4638, 0.7944, 0.4643], ["Pd", "2i", 0.0986, 0.2905, 0.3071], ["C", "2i", 0.0256, 0.7212, 0.048], ["C", "2i", 0.0497, 0.7446, 0.4463], ["C", "2i", 0.1025, 0.4146, 0.794], ["C", "2i", 0.0997, 0.1247, 0.5408], ["C", "2i", 0.1141, 0.2892, 0.8679], ["C", "2i", 0.1553, 0.0222, 0.6411], ["C", "2i", 0.1765, 0.4842, 0.1156], ["C", "2i", 0.1736, 0.6053, 0.0391], ["C", "2i", 0.2557, 0.4287, 0.7057], ["C", "2i", 0.2918, 0.9026, 0.6162], ["C", "2i", 0.2932, 0.9913, 0.3924], ["C", "2i", 0.3231, 0.3511, 0.1071], ["C", "2i", 0.3512, 0.9666, 0.2533], ["C", "2i", 0.361, 0.8869, 0.4904], ["O", "2i", 0.0832, 0.6595, 0.5495], ["O", "2i", 0.1394, 0.725, 0.3449], ["O", "2i", 0.2175, 0.989, 0.1732], ["O", "2i", 0.2991, 0.3553, 0.6133], ["O", "2i", 0.3022, 0.2446, 0.1798], ["O", "2i", 0.323, 0.9174, 0.9474], ["O", "2i", 0.3324, 0.5204, 0.7417], ["O", "2i", 0.3823, 0.4717, 0.3735], ["O", "2i", 0.4507, 0.3435, 0.0308], ["O", "2i", 0.4899, 0.0767, 0.7754]], "relaxed_in": "r²SCAN+rVV10", "before_relaxation": {"source": "a measured one from the Crystallography Open Database", "space_group": "P-1", "cell": {"a": 7.753, "b": 10.234, "c": 10.482, "alpha": 85.18, "beta": 88.06, "gamma": 73.05}, "sites": [["N", "2i", 0.0439, 0.4678, 0.2008], ["N", "2i", 0.1737, 0.1092, 0.4157], ["H", "2i", 0.031, 0.786, 0.007], ["H", "2i", 0.107, 0.04, 0.71], ["H", "2i", 0.215, 0.229, 0.855], ["H", "2i", 0.25, 0.978, 0.111], ["H", "2i", 0.278, 0.589, 0.992], ["H", "2i", 0.315, 0.544, 0.366], ["H", "2i", 0.337, 0.838, 0.675], ["H", "2i", 0.363, 0.97, 0.919], ["H", "2i", 0.374, 0.84, 0.938], ["H", "2i", 0.382, 0.448, 0.444], ["H", "2i", 0.412, 0.52, 0.7], ["H", "2i", 0.452, 0.807, 0.46], ["Pd", "2i", 0.1017, 0.2869, 0.3064], ["C", "2i", 0.0321, 0.7089, 0.054], ["C", "2i", 0.045, 0.7449, 0.4513], ["C", "2i", 0.0992, 0.4212, 0.792], ["C", "2i", 0.104, 0.1238, 0.5351], ["C", "2i", 0.1086, 0.2989, 0.864], ["C", "2i", 0.1588, 0.0236, 0.6342], ["C", "2i", 0.1798, 0.4753, 0.1195], ["C", "2i", 0.1796, 0.5931, 0.0447], ["C", "2i", 0.2553, 0.4318, 0.7063], ["C", "2i", 0.2937, 0.9041, 0.6094], ["C", "2i", 0.2955, 0.9907, 0.3896], ["C", "2i", 0.3282, 0.3433, 0.1119], ["C", "2i", 0.3529, 0.9665, 0.2527], ["C", "2i", 0.3616, 0.8874, 0.4858], ["O", "2i", 0.0798, 0.662, 0.5534], ["O", "2i", 0.1303, 0.725, 0.3511], ["O", "2i", 0.2157, 0.9905, 0.1763], ["O", "2i", 0.3006, 0.36, 0.6169], ["O", "2i", 0.3051, 0.2396, 0.1818], ["O", "2i", 0.3136, 0.9239, 0.949], ["O", "2i", 0.3318, 0.5195, 0.7432], ["O", "2i", 0.3804, 0.4733, 0.3746], ["O", "2i", 0.4577, 0.3362, 0.0395], ["O", "2i", 0.4892, 0.0768, 0.7764]]}}, "measured": ["Measured at 100 K: a = 7.753 Å, b = 10.234 Å, c = 10.482 Å, α = 85.18°, β = 88.06° and γ = 73.05° (Griffith et al., Dalton Transactions, 2008; COD 7004638). The relaxed volume is 4.4% smaller. In the measured cell, the relaxed fractional coordinates put every atom but H within 0.14 Å of its measured place, and every H within 0.37 Å. A measured place of H is often rough, above all where it was found with X-rays, which hardly see H and put it too near the atom that it is bonded to."], "notes_on_the_results": {"notes": ["DFT reaches this structure both by itself and after a learned potential has taken the relaxation's first steps. No distortion of lower symmetry was looked for, except any that an order of spins or orbitals brings, so the crystal may be unstable against one.", "The strongest bonds, judged by their lengths, form separate PdC₁₄O₈N₂H₈ and H₂O groups, and the shortest contact between those is H–O at 1.46 Å. Between atoms other than H it is O–O at 2.49 Å.", "No moments survive from a start with parallel spins.", "The band gap is direct, at the zone-boundary point k = (0, 0.5, 0). The valence bands are as high at the zone-boundary point k = (0.5, 0, 0.5), to within 0.01 eV. Here k is in the reciprocal axes of the conventional cell."]}, "run_times": {"relaxation_and_ground_state": ["The learned potential PET-MAD, first guess at the structure, which DFT may not use (78 atoms): 55 s on 4 vCPUs (AMD EPYC).", "r²SCAN+rVV10 single point, 2 runs (78 atoms, 12 k-points, spin-polarised): 23 to 28 s each on 16 vCPUs (Intel Xeon).", "r²SCAN+rVV10 relaxation, 5 runs (78 atoms): from 15 s (12 k-points, 2 steps) to 75 s (12 k-points, 14 steps) on 16 vCPUs (Intel Xeon), summing to 3.8 min.", "r²SCAN+rVV10 single point with band energies, 2 runs (78 atoms, 12 k-points): 37 s (bands at 65 k-points) and 40 s (bands at 53 k-points) on 16 vCPUs (Intel Xeon).", "Together these used 99 vCPU-minutes."]}}